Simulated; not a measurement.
{"formula": "Hf4AuSiC2", "space_group": "P-6m2", "property": "Bader charges", "method": {"name": "r²SCAN, with Bader's analysis of the density", "program": "our DFT code", "known_error": "In our tests on over 100 crystals, our DFT code's and VASP's mean charges of an element differed by 0.01 e in the median, and by about 0.3 e at most, in perchlorates, where our DFT code's match a calculation with all the electrons."}, "notes": ["Sites are numbered by element in the order of the structure's list, and are given only where an element's atoms differ by 0.05 e or more.", "A Bader charge is not an oxidation state: in a salt it's usually smaller, and in an alloy it also counts how the atoms share the space.", "Our own script averages the atoms' charges, and gives any maximum of the density on a bond between two like atoms of a non-metal or metalloid to those atoms.", "Electrons between the atoms, as in an electride, count as an atom's unless the density has a maximum there.", "The values leave out spin–orbit coupling."], "values": {"mean_charges_e": {"Hf": 1.76, "Au": -1.39, "Si": -1.23, "C": -2.22}, "charges_of_unlike_sites_e": {"Hf1": 1.72, "Hf2": 1.8}, "mean_basin_volumes_Å3": {"Hf": 12.9, "Au": 25.6, "Si": 22.5, "C": 13.9}}, "structure": {"cell": {"a": 3.281, "c": 13.671}, "sites": [["Hf", "2g", 0, 0, 0.3491], ["Hf", "2h", "1/3", "2/3", 0.1631], ["Au", "1a", 0, 0, 0], ["Si", "1d", "1/3", "2/3", 0.5], ["C", "2i", "2/3", "1/3", 0.2567]], "relaxed_in": "r²SCAN", "starting_structure": "a calculated one from the Open Quantum Materials Database"}, "ground_state": {"method": "r²SCAN", "program": "our DFT code", "energy_above_hull_meV_per_atom": 99, "magnetic_order": "none"}, "run_times": {"this_property": ["Our DFT code, r²SCAN single point with Bader charges (8 atoms, 900 k-points): 38 s on 4 vCPUs (Intel Xeon)."]}}